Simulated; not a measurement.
{"series": "The resistance of the Σ9 (110) twist boundary in cubic conductors", "what_changes": "the conductor, and with it any crystal structure and the boundary's lowest form, such as which element lies on its plane", "about": "These values are gathered from the members' own records, and the series may have further members that aren't given here. A pair of members is compared in the methods that have both. The methods disagree on it if two put it in opposite orders, each by more than any stated margin, and it's otherwise too close to tell if one is within that margin. Signs are counted likewise. A percentage is null where the mean size is within the margin. Agreement between methods doesn't show that they're right.", "quantities": [{"quantity": "the specific resistance at 300 K, in fΩ m²", "methods_and_checks": [{"for": ["Cu (fcc)", "Al (fcc)", "Mo (bcc)", "Nb (bcc)", "Rh (fcc)"], "about": "Landauer transmission from plane-wave DFT, in r²SCAN, PBEsol and LAK (the meta-GGA of Lebeda, Aschebrock and Kümmel), across one flat, ordered boundary that r²SCAN relaxed from potentials' proposals. The resistance leaves out the perfect crystals' ballistic one. This method missed its lab check. As a share of what measured polycrystals show for each boundary crossed, which is itself uncertain by up to twofold, the median resistance of clean coincidence boundaries was about 90% in Al, 20% in Cu and 20% in Ni. Against less certain measurements it was about 50% in Au and 80% in Mo. Aluminium's coherent twin resisted 9 times as much as in its one measurement, in each of two programs. Earlier studies by this method missed too, as real boundaries in bulk metals resisted more than the calculated ones."}, {"for": ["Ir (fcc)", "Ta (bcc)", "W (bcc)"], "about": "Landauer transmission from plane-wave DFT, in r²SCAN, PBEsol, LAK (the meta-GGA of Lebeda, Aschebrock and Kümmel) and PBEsol+SOC (with spin–orbit coupling), across one flat, ordered boundary that r²SCAN relaxed from potentials' proposals. The resistance leaves out the perfect crystals' ballistic one. This method missed its lab check. As a share of what measured polycrystals show for each boundary crossed, which is itself uncertain by up to twofold, the median resistance of clean coincidence boundaries was about 90% in Al, 20% in Cu and 20% in Ni. Against less certain measurements it was about 50% in Au and 80% in Mo. Aluminium's coherent twin resisted 9 times as much as in its one measurement, in each of two programs. Earlier studies by this method missed too, as real boundaries in bulk metals resisted more than the calculated ones."}], "members": [{"member": "Cu (fcc)", "r²SCAN": 0.239, "PBEsol": 0.238, "LAK": 0.245}, {"member": "Al (fcc)", "r²SCAN": 0.481, "PBEsol": 0.427, "LAK": 0.492}, {"member": "Ir (fcc)", "note": "In the transmission's longer slab r²SCAN leaves a force of 0.11 eV/Å on a relaxed atom.", "r²SCAN": 0.548, "PBEsol": 0.539, "LAK": 0.568, "PBEsol+SOC": 0.591}, {"member": "Mo (bcc)", "r²SCAN": 1.06, "PBEsol": 1.0, "LAK": 1.14}, {"member": "Nb (bcc)", "r²SCAN": 0.703, "PBEsol": 0.671, "LAK": 0.739}, {"member": "Rh (fcc)", "note": "In the transmission's longer slab r²SCAN leaves a force of 0.11 eV/Å on a relaxed atom.", "r²SCAN": 0.412, "PBEsol": 0.42, "LAK": 0.403}, {"member": "Ta (bcc)", "note": "Its disturbed atoms lie in separate layers, or spread over more than 9 Å, so it may include a fault beside the named boundary, and its values are those of the whole.", "r²SCAN": 1.03, "PBEsol": 0.981, "LAK": 1.1, "PBEsol+SOC": 0.995}, {"member": "W (bcc)", "r²SCAN": 1.92, "PBEsol": 1.75, "LAK": 2.3, "PBEsol+SOC": 1.96}], "agreement": {"margin": 0.02, "all methods": {"on_each_member's_sign": {"agree": 8, "disagree": 0}, "on_each_pair's_order": {"agree": 26, "disagree": 0, "too_close_to_tell": 2}}, "PBEsol against r²SCAN": {"on_each_member's_sign": {"agree": 8, "disagree": 0}, "on_each_pair's_order": {"agree": 26, "disagree": 0, "too_close_to_tell": 2}, "mean_difference": -0.0459, "mean_absolute_difference_as_percent_of_the_mean_size": 6.0, "mean_absolute_difference_in_changes_between_members_as_percent_of_their_mean_size": 10.1}, "LAK against r²SCAN": {"on_each_member's_sign": {"agree": 8, "disagree": 0}, "on_each_pair's_order": {"agree": 28, "disagree": 0}, "mean_difference": 0.0742, "mean_absolute_difference_as_percent_of_the_mean_size": 9.6, "mean_absolute_difference_in_changes_between_members_as_percent_of_their_mean_size": 19.5}, "PBEsol+SOC against r²SCAN": {"on_each_member's_sign": {"agree": 3, "disagree": 0}, "on_each_pair's_order": {"agree": 3, "disagree": 0}, "mean_difference": 0.016, "mean_absolute_difference_as_percent_of_the_mean_size": 3.4, "mean_absolute_difference_in_changes_between_members_as_percent_of_their_mean_size": 5.7}}}]}